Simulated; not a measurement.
{"series": "added Br (3/2 for each (1×1) cell), on bare (100) faces of the class: group IV", "what_changes": "the material, and with it the slab's cell and thickness", "about": "These values are gathered from the members' own records, and the series may have further members that aren't given here. A pair of members is compared in the methods that have both. The methods disagree on it if two put it in opposite orders, each by more than any stated margin, and it's otherwise too close to tell if one is within that margin. Signs are counted likewise. A percentage is null where the mean size is within the margin. Agreement between methods doesn't show that they're right.", "quantities": [{"quantity": "the mean energy of 1/2 Br₂(g) → Br(surface), in eV", "methods_and_checks": ["r²SCAN+rVV10, on the lowest structures that a search on learned potentials and DFT's relaxations found. A mean or a change counts from the starting surface. RPBE, rev-vdW-DF2 and HSE06 are single points on the r²SCAN+rVV10 structures and lattice, and of those only rev-vdW-DF2 has dispersion. The cell keeps the untreated lattice, so a modified layer can be strained. Energies have no zero-point, thermal or spin–orbit terms, and none is a barrier. Against measurements, r²SCAN+rVV10 overbound atoms on metals by a mean 12% of their bonds (28% for halogens), where RPBE erred by 5%, and its shifts of levels were off by 38%. Both missed our marks. No binding energy was checked on a semiconductor."], "members": [{"member": "bare Ge(100), with buckled dimers (p(2×2)), at 9.4 per nm²", "note": "Back bonds broken in the cell: 5. Added atoms that lie beneath a neighbour: 0. Atoms other than H, N, O, S and halogens that lie over 1.2 Å from the starting places that they best match: 2 Ge (up to 6.3 Å; 1 lifted by over 1.5 Å, and at most 3.7). New bonds among the surface's own atoms: 3 Ge–Ge.", "r²SCAN+rVV10": -1.6, "RPBE": -1.06, "rev-vdW-DF2": -1.4, "HSE06": -1.35}, {"member": "bare Si(100), with buckled dimers (p(2×2)), at 10.2 per nm²", "note": "Back bonds broken in the cell: 5. Added atoms that lie beneath a neighbour: 0. Atoms other than H, N, O, S and halogens that lie over 1.2 Å from the starting places that they best match: 2 Si (up to 6.1 Å; 1 lifted by over 1.5 Å, and at most 3.6). New bonds among the surface's own atoms: 3 Si–Si.", "r²SCAN+rVV10": -1.93, "RPBE": -1.36, "rev-vdW-DF2": -1.75, "HSE06": -1.68}, {"member": "bare Si₀.₅Ge₀.₅(100), with buckled dimers (p(2×2)), at 9.8 per nm²", "note": "Back bonds broken in the cell: 12. Added atoms that lie beneath a neighbour: 0. Atoms other than H, N, O, S and halogens that lie over 1.2 Å from the starting places that they best match: 2 Ge (up to 4.1 Å) and 4 Si (up to 5.5 Å; 2 lifted by over 1.5 Å, and at most 4.7). New bonds among the surface's own atoms: 5 Ge–Ge, 2 Si–Si and 2 Ge–Si.", "r²SCAN+rVV10": -1.8, "RPBE": -1.28, "rev-vdW-DF2": -1.62, "HSE06": -1.56}], "agreement": {"margin": 0.03, "all methods": {"on_each_member's_sign": {"agree": 3, "disagree": 0}, "on_each_pair's_order": {"agree": 3, "disagree": 0}}, "RPBE against r²SCAN+rVV10": {"on_each_member's_sign": {"agree": 3, "disagree": 0}, "on_each_pair's_order": {"agree": 3, "disagree": 0}, "mean_difference": 0.543, "mean_absolute_difference_as_percent_of_the_mean_size": 30.6, "mean_absolute_difference_in_changes_between_members_as_percent_of_their_mean_size": 15.2}, "rev-vdW-DF2 against r²SCAN+rVV10": {"on_each_member's_sign": {"agree": 3, "disagree": 0}, "on_each_pair's_order": {"agree": 3, "disagree": 0}, "mean_difference": 0.187, "mean_absolute_difference_as_percent_of_the_mean_size": 10.5, "mean_absolute_difference_in_changes_between_members_as_percent_of_their_mean_size": 6.1}, "HSE06 against r²SCAN+rVV10": {"on_each_member's_sign": {"agree": 3, "disagree": 0}, "on_each_pair's_order": {"agree": 3, "disagree": 0}, "mean_difference": 0.247, "mean_absolute_difference_as_percent_of_the_mean_size": 13.9, "mean_absolute_difference_in_changes_between_members_as_percent_of_their_mean_size": 3.0}}}, {"quantity": "the rise of the vacuum level over the slab's inside, in eV", "methods_and_checks": ["r²SCAN+rVV10, on the lowest structures that a search on learned potentials and DFT's relaxations found. A mean or a change counts from the starting surface. RPBE, rev-vdW-DF2 and HSE06 are single points on the r²SCAN+rVV10 structures and lattice, and of those only rev-vdW-DF2 has dispersion. The cell keeps the untreated lattice, so a modified layer can be strained. Energies have no zero-point, thermal or spin–orbit terms, and none is a barrier. Against measurements, r²SCAN+rVV10 overbound atoms on metals by a mean 12% of their bonds (28% for halogens), where RPBE erred by 5%, and its shifts of levels were off by 38%. Both missed our marks. No binding energy was checked on a semiconductor. A rebuilt layer's shift of levels depends on the structure that its search ended in, which all the methods share. In 76 such layers a second search moved it by a mean 22% (0.24 eV) in r²SCAN+rVV10, and by up to 2 eV, with a change of sign. It moved 78 plain overlayers' shifts by a mean 4%, and seven of those by 0.05 to 0.5 eV."], "members": [{"member": "bare Ge(100), with buckled dimers (p(2×2)), at 9.4 per nm²", "r²SCAN+rVV10": 1.21, "RPBE": 1.22, "rev-vdW-DF2": 1.24, "HSE06": 1.33}, {"member": "bare Si(100), with buckled dimers (p(2×2)), at 10.2 per nm²", "r²SCAN+rVV10": 0.53, "RPBE": 0.49, "rev-vdW-DF2": 0.54, "HSE06": 0.62}, {"member": "bare Si₀.₅Ge₀.₅(100), with buckled dimers (p(2×2)), at 9.8 per nm²", "r²SCAN+rVV10": 0.38, "RPBE": 0.42, "rev-vdW-DF2": 0.44, "HSE06": 0.47}], "agreement": {"margin": 0.03, "all methods": {"on_each_member's_sign": {"agree": 3, "disagree": 0}, "on_each_pair's_order": {"agree": 3, "disagree": 0}}, "RPBE against r²SCAN+rVV10": {"on_each_member's_sign": {"agree": 3, "disagree": 0}, "on_each_pair's_order": {"agree": 3, "disagree": 0}, "mean_difference": 0.00333, "mean_absolute_difference_as_percent_of_the_mean_size": 4.2, "mean_absolute_difference_in_changes_between_members_as_percent_of_their_mean_size": 9.6}, "rev-vdW-DF2 against r²SCAN+rVV10": {"on_each_member's_sign": {"agree": 3, "disagree": 0}, "on_each_pair's_order": {"agree": 3, "disagree": 0}, "mean_difference": 0.0333, "mean_absolute_difference_as_percent_of_the_mean_size": 4.7, "mean_absolute_difference_in_changes_between_members_as_percent_of_their_mean_size": 6.0}, "HSE06 against r²SCAN+rVV10": {"on_each_member's_sign": {"agree": 3, "disagree": 0}, "on_each_pair's_order": {"agree": 3, "disagree": 0}, "mean_difference": 0.1, "mean_absolute_difference_as_percent_of_the_mean_size": 14.2, "mean_absolute_difference_in_changes_between_members_as_percent_of_their_mean_size": 3.6}}}]}